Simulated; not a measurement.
{"formula": "Zn3N2", "space_group": "Ia-3", "property": "refractive index and optical absorption", "method": {"name": "r²SCAN by independent particles, moved to HSE06's gap, without excitons, local fields, phonons or spin–orbit coupling", "program": "our DFT code"}, "notes": ["Optical spectrum by independent particles, in our DFT code with r²SCAN, without excitons, local fields, phonons or spin–orbit coupling. Every transition is moved up by 0.80 eV, which makes the least direct gap 0.92 eV, as in HSE06. That is also its band gap."], "caution": "Some of these results are doubtful; see the notes after them.", "values": {"refractive_index_at_589_nm": null, "onset_of_direct_absorption_at_1_per_μm_eV": null}, "structure": {"cell": {"a": 9.716}, "sites": [["Zn", "48e", 0.0997, 0.1484, 0.6234], ["N", "8a", 0, 0, 0], ["N", "24d", 0.2706, 0, 0.25]], "relaxed_in": "r²SCAN", "starting_structure": "a calculated one from the Materials Project"}, "ground_state": {"method": "r²SCAN", "program": "our DFT code", "energy_above_hull_meV_per_atom": 0, "magnetic_order": "none"}, "notes_on_the_results": {"notes": ["The unshifted direct gap is under 0.15 eV. The dipoles grow as one over that gap, and a shift doesn't shrink them, so the absorption near the edge can be far too high. So none of the figures in these notes is given as a value.", "The transition across r²SCAN's least direct gap, at Γ, is allowed: its Kane energy 2|p|²/m is 6.89 eV, as a mean over polarisations. That is summed over the 3 transitions within about 0.03 eV of the lowest.", "Averaged over polarisations, absorption reaches 1 per μm (10⁴ cm⁻¹) at 0.92 eV, which is at the band gap of 0.92 eV, and 10 per μm at 2.01 eV. At 589 nm (2.10 eV) it is 10 per μm.", "Up to 8 eV, the mean ε₂ has a peak of 7.3 at 7.0 eV.", "With the ions held, the mean permittivity is 7.88 in the static limit, for a long-wave index of 2.81. At 589 nm the refractive index is 2.65. That photon's energy lies above the direct gap, so the index there is the real part of a complex one, and can change fast with the wavelength. The index doesn't rise from 656 nm to 486, where it is 2.68 and 2.60, so it has no Abbe number.", "Sunlight (AM1.5G) offers 52.0 mA/cm² above the band gap of 0.92 eV, of which a film 500 nm thick on a mirror, with no reflection at its front, absorbs 51.5. With only the radiative loss of a perfect absorber with that gap, the film's efficiency would be 30.2%.", "The shift exceeds the gap that it corrects, so the strength of the absorption near the edge is uncertain.", "The remaining notes are on the crystal's structure and ground state.", "Only estimates put some other structures of this formula higher, so one may still be lower. They rest partly on a stored DFT result in ABINIT's r²SCAN, shifted by a fit to the scale of our DFT code's r²SCAN, and partly on a structure that a learned potential relaxed, and DFT didn't.", "In r²SCAN, a gap as narrow as this crystal's is often half the real one, or less."], "on_the_method": {"known_error": "Our tests don't cover a spectrum that fails its checks."}}, "run_times": {"this_property": ["Our DFT code, HSE06 single point (40 atoms, 32 k-points): 46 s on 16 vCPUs (AMD EPYC).", "Our DFT code, HSE06 single point with band energies (40 atoms, 32 k-points, bands at 2 k-points): 46 s on 32 vCPUs (AMD EPYC).", "Our DFT code, r²SCAN single point with independent-particle optics, 2 runs (40 atoms, 5×5×5 k-mesh): 15 s (1 k-point for the optics, 45 empty bands) and 8.9 min (106 empty bands) on 16 vCPUs (AMD EPYC).", "Together these used 3.1 vCPU-hours."]}}